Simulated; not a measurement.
{"material": "amorphous TiO₂", "defect": "interstitial Li", "method": "These results are calculated by density functional theory, in the hybrid HSE06 unless a key names another functional. The film is modelled by 6 periodic cells, with no surface, which were chosen from 8 for a low energy and a wide gap. First the learned potential PET-MAD-S 1.6 quenched them from the melt at about 50 K/ps, with springs to keep hot anions from pairing. r²SCAN then aged each by keeping whichever of over 100 local disturbances lowered it, and r²SCAN+rVV10 relaxed it to zero stress. Plain r²SCAN then relaxed its atoms once more. Each site is a random hollow of a cell. The film only relaxes about the defect, and isn't melted or annealed with it, so an impurity that was there during growth may be bonded otherwise. The search can move the defect by a bond or more, and to another place at each charge. Our plane-wave PAW DFT code relaxed each charge at fixed volume and spin, first in r²SCAN (500 eV) from distorted starts and from the neighbouring charges' structures, and then in HSE06 (450 eV) from the best of those, at Γ. Spin–orbit coupling and zero-point motion are left out. Charged cells have Kumagai and Oba's correction, and vertical levels that of Gake et al., both in our own code, with the film's dielectric constants from perturbation theory in r²SCAN, at Γ in one to three of its cells.", "known_error": "In our tests, mostly on vacancies, H and main-group guests in oxides and nitrides, a site's thermodynamic level in HSE06 moved by 0.05 eV in VASP at the same structures (root mean square), by 0.2 in a cell four times as large, and by 0.2 with 60% more starts, which moved a mean of six sites by 0.1. Most hardly moved, and a few by 1 eV or more. Those starts moved HSE06's vertical levels by 0.4 eV, and formation energies in both HSE06 and r²SCAN by 0.2, apart from two sites in Si₃N₄. Where we compared them, HSE06's gaps of such cells lay from about 1.5 eV under measured ones (SiO₂ and AlN) to about 1 over (Nb₂O₅), so whether a level near an edge is in a real film's gap isn't settled.", "check_against_measurements": "In HSE06, eleven vertical levels in amorphous oxides were 0.9 eV from measured absorption, photoemission and detrapping energies (root mean square), which misses our bar of 0.6, though an absorption also has the attraction that these leave out. The error in a change was 1.2 eV, against 2.1 for predicting none. HSE06's thermodynamic levels in two silicate glasses failed against redox potentials in melts: under 80% of pairs were in order, and changes were worse than predicting none. A melt compensates each charge and these cells don't, and the errors follow the defect's charge, by about 1 eV for each unit.", "definitions": "A level is the Fermi level at which two relaxed charges are equal in energy, whatever barrier lies between them. A vertical level keeps the atoms of its first charge, and has no attraction between electron and hole. Each method's edges are its own highest filled and lowest empty levels of the same cell with nothing added. They can be tail states, and they and the film's own traps can lie on the miscoordinated atoms that a fast quench leaves. U is the level at which a charge gains an electron less that at which it loses one. It is given only at sites where every carrier is on or beside the defect, and the spin on the Li changes in both steps with no bond between anions made or broken, so its mean needn't be the difference of the mean levels. A carrier counts as spread if under about half of it lies in a sphere of 15 atoms' volume. So small a cell can't hold a shallow, hydrogen-like state. A state with no unpaired electron is spin-restricted. Each method has its own state of each charge, which is the lowest that it found, except that one with a spread carrier has to be 0.7 eV lower to count, and one with a carrier trapped elsewhere 0.5 eV. Charges that weren't tried can be lower, as the film itself can trap further carriers. A bond is any contact within 0.45 Å of the covalent radii's sum that no third atom bridges at over 80°. Formation energies have the Fermi level at the method's own valence edge, and exchange atoms with bcc Li. They leave out what the glass itself gained, where undoing the defect shows a gain. If the Li held all the change, its formal valence would be the charge. An atom's spin or share is that in its Voronoi cell.", "charges_tried": ["+1", "0"], "site": "6 of 6", "place_angstrom": [8.94, 8.0, 8.97], "the_host_cells_atoms_by_number_of_bonds_in_r2scan": {"O": {"2": 15, "3": 45, "4": 12}, "Ti": {"5": 8, "6": 23, "7": 5}}, "structure_before_relaxing_made_from_the_r2scan_host": {"lattice_angstrom": [[10.582, -0.169, -0.152], [-0.168, 10.951, 0.12], [-0.153, 0.122, 10.548]], "positions_angstrom": {"O1": [-0.01, 3.15, 8.22], "O2": [9.37, 5.27, 8.88], "O3": [4.66, -0.02, 1.69], "O4": [3.52, 3.83, 6.7], "O5": [1.16, 2.45, 2.52], "O6": [7.96, 3.39, 7.78], "O7": [9.93, 7.89, 6.51], "O8": [0.43, 7.26, 8.75], "O9": [1.83, 9.92, 9.15], "O10": [1.32, 9.81, 6.56], "O11": [4.61, 10.17, 10.16], "O12": [5.74, 5.97, 4.16], "O13": [5.62, 3.78, 8.56], "O14": [8.03, 3.57, 0.27], "O15": [0.67, 0.61, 4.63], "O16": [9.16, 1.46, 3.09], "O17": [7.42, 1.65, 5.21], "O18": [1.47, 5.74, 0.22], "O19": [4.72, 2.76, 0.78], "O20": [10.18, -0.33, 0.87], "O21": [1.76, 2.77, 5.14], "O22": [5.36, 8.09, 8.54], "O23": [0.26, 4.29, 3.61], "O24": [9.64, 9.71, 8.53], "O25": [5.68, 10.99, 4.35], "O26": [4.63, 3.5, 3.89], "O27": [6.1, 4.71, 1.46], "O28": [6.47, 1.17, 0.17], "O29": [2.71, 4.11, 1.88], "O30": [10.23, 8.82, 3.35], "O31": [8.55, 1.42, 9.38], "O32": [7.33, 10.29, 2.22], "O33": [3.77, 10.02, 7.43], "O34": [6.11, 7.77, 0.71], "O35": [7.59, 6.44, 2.45], "O36": [2.42, 8.8, 2.45], "O37": [0.41, 1.0, 9.59], "O38": [1.6, 11.02, 2.26], "O39": [7.51, 7.66, 5.13], "O40": [1.88, 4.78, 8.23], "O41": [8.64, 7.13, 0.03], "O42": [3.81, 5.35, 9.89], "O43": [2.73, 7.62, 7.74], "O44": [9.64, 6.5, 4.27], "O45": [8.19, 5.31, 6.35], "O46": [0.36, 5.3, 6.32], "O47": [4.0, 1.53, 8.75], "O48": [7.36, 9.68, 10.12], "O49": [9.75, 5.23, 1.09], "O50": [1.84, 1.57, 7.21], "O51": [6.51, 9.68, 6.74], "O52": [2.88, 5.04, 4.55], "O53": [3.11, 10.13, 4.9], "O54": [6.7, 5.86, 9.69], "O55": [5.56, 5.92, 6.8], "O56": [6.58, 1.99, 2.82], "O57": [8.51, 10.13, 4.84], "O58": [3.34, 1.38, 3.77], "O59": [4.65, 8.32, 5.73], "O60": [1.79, 7.45, 5.09], "O61": [7.66, 7.31, 7.89], "O62": [5.93, 3.48, 5.94], "O63": [0.57, 8.12, 0.8], "O64": [5.29, 8.68, 2.81], "O65": [2.96, 7.82, 10.3], "O66": [0.15, 3.09, 0.41], "O67": [2.66, 1.29, 0.13], "O68": [7.97, 4.11, 4.16], "O69": [9.87, 2.75, 5.64], "O70": [4.68, 1.25, 6.09], "O71": [1.31, 6.26, 2.64], "O72": [4.0, 6.35, 1.9], "Ti73": [6.78, 5.05, 8.0], "Ti74": [7.83, 5.43, 0.76], "Ti75": [2.17, 0.76, 5.47], "Ti76": [6.95, 7.91, 9.56], "Ti77": [10.16, 6.58, 10.28], "Ti78": [2.37, 7.3, 1.41], "Ti79": [5.65, 1.98, 4.56], "Ti80": [6.58, 2.72, 1.18], "Ti81": [0.74, 4.36, 1.75], "Ti82": [4.63, 4.91, 5.28], "Ti83": [11.09, 9.3, 1.92], "Ti84": [7.84, 5.87, 4.22], "Ti85": [0.95, 1.36, 0.87], "Ti86": [4.27, 4.63, 0.94], "Ti87": [-0.04, 2.32, 4.13], "Ti88": [3.79, 9.01, 8.99], "Ti89": [0.86, 6.01, 4.39], "Ti90": [5.02, 10.27, 5.98], "Ti91": [7.78, 0.33, 3.63], "Ti92": [4.69, 2.73, 7.41], "Ti93": [8.13, 3.26, 5.85], "Ti94": [9.2, 3.14, 9.23], "Ti95": [3.24, 10.59, 3.04], "Ti96": [9.7, 6.07, 7.18], "Ti97": [6.29, 7.83, 6.63], "Ti98": [2.78, 3.29, 3.62], "Ti99": [9.21, 8.47, 4.88], "Ti100": [4.68, 1.02, -0.04], "Ti101": [2.35, 6.23, 9.11], "Ti102": [1.21, 3.59, 6.98], "Ti103": [0.48, 9.05, 8.02], "Ti104": [9.09, -0.21, 9.76], "Ti105": [2.06, 0.79, 8.9], "Ti106": [2.75, 8.54, 6.1], "Ti107": [5.65, 6.99, 2.47], "Ti108": [5.99, 9.63, 1.24], "Li109": [8.94, 8.0, 8.97]}}, "gap_in_hse06_ev": 4.19, "gap_in_r2scan_ev": 2.93, "levels": [{"charges": "+1/0", "above_valence_edge_in_hse06_ev": 3.43, "below_conduction_edge_in_hse06_ev": 0.75, "above_valence_edge_in_r2scan_ev": 2.84, "notes_on_hse06": ["Here a carrier lies mainly on the film's atoms beyond the defect's first neighbours at charge 0, in a trap that the film has anyway or that the defect made."]}], "states_in_hse06": [{"charge": "+1", "unpaired_electrons": 0, "lowest_of_the_charges_tried_at_fermi_levels": "below 3.43 eV", "formation_energy_in_r2scan_ev": -5.04, "correction_included_in_hse06_ev": 0.13, "bonds_of_the_added_Li": "O at 1.91, O at 1.93, O at 2.25, O at 2.28 Å", "unpaired_electrons_tried_in_either_method": [0], "starts": {"HSE06": 1, "r²SCAN": 7}, "largest_force_ev_per_angstrom": 0.019, "relaxed_positions_of_atoms_that_moved_over_0.15_angstrom": {"O17": [7.52, 1.62, 5.35], "O24": [9.61, 10.04, 8.14], "O48": [7.56, 9.66, 9.89], "Ti79": [5.78, 1.97, 4.65], "Ti103": [0.42, 9.15, 7.93], "Ti104": [9.17, -0.12, 9.63], "Ti108": [5.85, 9.57, 1.39], "Li109": [8.13, 10.77, 6.63]}}, {"charge": "0", "unpaired_electrons": 1, "carriers": "some trapped elsewhere in the film", "lowest_of_the_charges_tried_at_fermi_levels": "above 3.43 eV", "formation_energy_in_r2scan_ev": -2.2, "bonds_of_the_added_Li": "O at 1.92, O at 1.93, O at 2.21, O at 2.30 Å", "atoms_with_most_spin": [{"atom": "Ti102", "spin": 0.82, "from_the_added_atom_angstrom": 5.1, "bonds": "O at 1.93, O at 1.96, O at 2.06, O at 2.11, O at 2.23, O at 2.23, O at 2.34 Å"}], "other_minima": [{"uncorrected_energy_over_this_in_hse06_ev": 0.56, "unpaired_electrons": 1}], "unpaired_electrons_tried_in_either_method": [1], "starts": {"HSE06": 2, "r²SCAN": 15}, "largest_force_ev_per_angstrom": 0.018, "relaxed_positions_of_atoms_that_moved_over_0.15_angstrom": {"O8": [0.32, 7.42, 8.73], "O17": [7.53, 1.63, 5.36], "O24": [9.61, 10.05, 8.13], "O40": [1.85, 4.93, 8.21], "O48": [7.55, 9.66, 9.91], "Ti79": [5.8, 1.97, 4.66], "Ti94": [9.37, 3.21, 9.2], "Ti102": [1.3, 3.62, 6.86], "Ti103": [0.41, 9.16, 7.92], "Ti104": [9.18, -0.11, 9.64], "Ti108": [5.87, 9.56, 1.36], "Li109": [8.14, 10.76, 6.64]}}]}